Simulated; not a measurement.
{"material": "amorphous In₁₉Sn₁₁Se₇₀", "nominal_atomic_percent": {"In": 19.0, "Se": 70.0, "Sn": 11.0}, "how_its_cells_were_made": "A learned potential (a NEP) cooled 6 melts of about 99 atoms (starting temperature 1200 K) at 2.1 to 6.3 K/ps, under 0.3 GPa, and another, PET-MAD, annealed them. VASP, in r²SCAN+rVV10 without spin, then relaxed each glass's atoms and volume at 0 K. The melts were cooled under a load, which was chosen to bring six trial glasses near their measured densities. So fast a quench leaves more disorder than a real glass has, and the composition may really crystallise or unmix.", "remarks": ["Some of these results are doubtful; see the notes after them."], "cell": "Number 3 of 5. One cell's values scatter about the glass's.", "atoms_in_the_cell": {"In": 18, "Se": 68, "Sn": 11}, "structure": {"method": "A learned potential's quench, last relaxed in r²SCAN+rVV10 by our DFT code.", "cubic_cell_side_angstrom": 14.245, "positions_angstrom": {"In": [[4.68, 1.6, 9.14], [1.89, 11.89, 0.21], [1.21, 7.28, 13.83], [8.84, 8.2, 10.73], [5.54, 7.66, 12.24], [12.31, 1.29, 6.55], [1.23, 8.1, 8.68], [12.17, 5.88, 12.77], [8.72, 5.78, 0.12], [6.72, 6.5, 4.82], [13.79, 13.57, 11.15], [2.14, 11.24, 10.77], [8.42, 10.47, 13.57], [3.61, 14.11, 12.03], [6.85, 4.28, 11.56], [10.01, 12.03, 10.03], [2.42, 4.08, 4.84], [11.7, 7.78, 1.34]], "Se": [[0.47, 2.77, 3.71], [4.38, 4.0, 12.59], [9.18, 12.74, 0.35], [2.92, 1.59, 1.19], [14.2, 7.23, 6.5], [13.72, 2.22, 8.72], [5.88, 11.18, 4.73], [6.88, 9.79, 11.49], [12.25, 13.06, 9.07], [5.85, 0.34, 13.5], [10.41, 12.38, 3.93], [3.48, 1.56, 6.88], [8.4, 5.35, 2.98], [3.88, 11.48, 12.67], [8.38, 12.08, 8.05], [4.49, 3.43, 3.43], [8.36, 3.23, 13.41], [0.36, 3.98, 0.67], [9.39, 7.5, 8.26], [6.15, 9.56, 8.01], [6.0, 10.35, 0.66], [9.77, 5.98, 11.76], [4.58, 13.89, 6.05], [12.52, 3.85, 5.37], [12.42, 5.7, 9.36], [10.49, 10.09, 11.68], [4.98, 7.85, 6.92], [9.18, 8.45, 0.96], [8.6, 8.48, 4.65], [11.36, 10.03, 6.5], [14.0, 12.0, 1.96], [12.69, 8.57, 3.54], [7.15, 2.41, 9.72], [9.8, 1.31, 7.2], [2.31, 9.19, 1.09], [11.99, 2.38, 10.33], [0.38, 4.84, 12.66], [10.72, 0.47, 3.73], [2.14, 5.39, 1.46], [13.9, 13.65, 5.74], [2.45, 6.36, 10.15], [1.63, 0.39, 13.9], [13.08, 1.55, 12.24], [5.06, 7.65, 3.09], [6.81, 0.45, 5.93], [0.07, 11.36, 12.43], [2.95, 0.06, 3.06], [2.58, 10.28, 8.46], [6.04, 6.21, 0.04], [8.45, 12.3, 2.58], [3.76, 12.38, 2.12], [5.39, 13.38, 9.85], [6.66, 4.65, 6.61], [2.26, 4.45, 7.4], [8.37, 3.0, 3.15], [6.51, 6.39, 10.17], [10.05, 3.49, 8.05], [10.4, 4.76, 6.12], [9.54, 13.97, 11.73], [1.8, 10.2, 5.11], [12.2, 0.79, 1.97], [3.19, 2.46, 11.16], [2.86, 8.0, 11.82], [1.48, 6.25, 3.54], [13.31, 9.26, 9.77], [11.27, 5.2, 0.94], [13.06, 8.31, 13.4], [1.84, 13.78, 9.94]], "Sn": [[13.62, 11.16, 7.7], [0.15, 0.15, 3.33], [6.46, 2.79, 4.9], [6.0, 2.81, 0.47], [7.03, 9.75, 2.86], [12.02, 7.92, 7.97], [13.93, 4.71, 7.53], [8.62, 9.72, 7.04], [0.59, 9.75, 2.9], [7.15, 0.31, 11.29], [4.19, 9.29, 4.89]]}}, "density": {"method": "The volume that VASP's r²SCAN+rVV10 gave after the learned potential's quench.", "known_error": "It was about 4% under the measured density in 32 chalcogenide glasses and films.", "g_per_cm3": 5.02}, "thermal_conductivity": {"method": "Calculated by the harmonic theory of Allen and Feldman, in r²SCAN+rVV10 without spin, by our plane-wave PAW DFT code. That relaxed the cell's atoms again at its volume, to 0.003 eV/Å, and found its force constants by perturbation theory, at 300 eV and Γ. They were interpolated to 4×4×4 wavevectors, with the long-ranged forces of the Born charges. A mode's diffusivity sums its couplings to the others by the heat flux, and we gave that sum's delta function a Gaussian's standard deviation of 0.39 meV, which is four spacings of the lower half of the modes. The modes have Bose–Einstein statistics, and the structure is frozen at every temperature. Anharmonicity, the long free paths of sound waves, any electrons' heat and a film's interfaces are left out.", "known_error": "It usually reads low, and it failed its check on changes. For about 35 chalcogenide glasses and films at room temperature, it gave a median of about 0.75 of the measured value, and 0.6 to 1.15 for eight in ten. Most bulk selenides read about 0.7, as did Ge₂Sb₂Te₅, the best-measured film, while one laboratory's films and two Te-rich glasses mostly read high. It followed the changes among bulk Ge–Ga–Se glasses, but among like tellurides it did worse than assuming none. Other temperatures are unchecked, and many such glasses soften or crystallise below 600 K.", "at_300_k_w_per_m_k": 0.15, "along_x_y_and_z_at_300_k_w_per_m_k": [0.151, 0.152, 0.145], "by_temperature_w_per_m_k": {"100 K": 0.133, "150 K": 0.142, "200 K": 0.146, "250 K": 0.149, "300 K": 0.15, "400 K": 0.151, "500 K": 0.151, "600 K": 0.152}}, "dielectric_response": {"method": "Perturbation theory in r²SCAN+rVV10 by our DFT code, on one shifted k-point, with the ions' part from the harmonic modes at Γ. One soft mode can dominate that part in a cell.", "known_error": "These weren't checked against measurements, and defect levels in a quenched cell's gap can inflate them. In 99 chalcogenide cells the electronic constant was a median 6% above that of a method in VASP, and the static one 9%.", "electronic_dielectric_constant": 8.13, "static_dielectric_constant": 14.8, "mean_born_charges_e": {"In": 2.91, "Se": -1.28, "Sn": 3.17}}, "notes_on_the_results": {"remarks": ["5 of the 6 melts showed Bragg peaks at first, and ended amorphous only when cooled again, faster.", "1 of the 6 melts ended with crystallites or stacked layers, and is left out."]}, "run_times": ["r²SCAN+rVV10 relaxation, perturbation theory with a field and Allen–Feldman sums in our DFT code (97 atoms): 1,160 s on 16 vCPUs (AMD EPYC)."]}